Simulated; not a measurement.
{"step": "IrCl(CO)3* + Zn(C2H5)* → Zn(C2H5)Cl* + Ir(CO)3*", "face": "Ir(111)", "about": "Part of a network of reactions for the thermal atomic layer deposition of Ir on itself. The slab was cut from the crystal at rev-vdW-DF2's lattice (a = 3.859 Å), and is 11.1 Å thick, with its lowest 67% of atoms held. In rev-vdW-DF2's tests of this slab with Cl, CO and an adatom, a finer k-mesh than the energies' moved an energy of adsorption by up to 0.02 eV (1.0%), a wider cell (where the site was the same) by 0.05 eV (2.3%), and more held layers by 0.06 eV (2.9%), where the percentages are of those energies' mean size.", "method": "Plane-wave PAW DFT in our DFT code. rev-vdW-DF2 made the structures and vibrations, from starts that learned potentials proposed, and r²SCAN+rVV10, optB88-vdW and RPBE are single points on those structures. optB88-vdW is close kin to rev-vdW-DF2, so their agreement shows little, and RPBE has no dispersion, so it binds large fragments too weakly. A star marks what is adsorbed. Each fragment is alone in its cell on a clean face, where a film that grows is crowded and rough. Energies are electronic, with no zero-point energy unless they say so. The slab is Ir150, with its lowest 100 atoms held, in a cell of 1.61 nm² by 30 Å, with a dipole correction. Its k-mesh is 2×2 shifted for structures and 3×3 shifted for energies, which are extrapolated from a Gaussian smearing of 0.2 eV. Each energy had a search for lower electronic states. rev-vdW-DF2's also tested for a magnet, and the other methods have spin only where it found one. Wavenumbers are with the slab held still, so by the reduced mass the stretch of a bond to one of its atoms is too low, by up to about half where that atom is much the lighter. Reactants and products are each at their lowest found, and apart, from runs that aren't among those timed here. For a metal complex that any cycle doses, a whole silane, H2, O2, O3 and N2O, that is only among the forms in which it lands from the gas. Atoms count as bonded within 1.22 times the sum of their covalent radii plus 0.1 Å, and hollows of different stacking aren't told apart.", "search": "The learned potential PET-MAD began 36 scans and 80 guesses with the bonds half made, and refined the lowest, which it also tried at 24 other places. Another learned potential climbed from 32 copies of the lowest tops. DFT tried 2 of the lowest paths, and a lower one may exist. Moves between sites and conformers are taken to be faster than the step. One calculator jumped between all these structures, which is the likely cause of any warning on its trajectory's energy.", "known_errors": ["Against 15 barriers of small molecules on Ru, Rh, Ir and NiAl, derived from measurements (three are those of functionals that match molecular beams, one of them RPBE), the mean absolute error was 0.41 eV (46% of the mean size) in rev-vdW-DF2, 0.50 (55%) in r²SCAN+rVV10, 0.35 (39%) in optB88-vdW and 0.16 (18%) in RPBE. On average rev-vdW-DF2 put the 7 from the gas 0.56 eV (77%) too low, the 5 splittings on the surface 0.29 eV (31%) too low and the 3 recombinations 0.28 eV (22%) too high. In rev-vdW-DF2, 29 differences between them of over 0.2 eV (0.87 on average) were 58% off, and 86% had the right sign. So rev-vdW-DF2 missed our pass mark (0.2 eV and 25%, with differences under 50% off and 85% right in sign). RPBE met it. Trends between faces are barely tested. No measured case had a halogen, a precursor or a large ligand, or was on Mo or a silicide.", "In all 26 whole reactions that were checked against tabulated enthalpies (of metal halides, carbonyls and RuO₄), all four methods put the way from the gaseous precursor to the film too far uphill, by a mean 1.6 to 1.9 eV a molecule (47% to 57% of the mean size). Their spread doesn't show this error, and how it's shared among the steps is unknown.", "A random 162 steps were searched again on PET-MAD alone, about three times as hard and from another seed. In rev-vdW-DF2 its top was over 0.1 eV lower (about 14% of a typical barrier) in 24, and that much higher in 11. Only 10 of the lower ones were converged saddles that lead to the products, and those were at most 0.5 eV lower.", "As a test of the program alone, VASP made r²SCAN+rVV10 single points on the same structures for 1099 steps of smaller fragments without spin. Its barriers differed from our DFT code's by a mean 0.004 eV (0.6% of their mean size), and by at most 0.03."], "outcome": "On the lowest proposed path DFT found no saddle, and its products relaxed straight back to the reactants. The path may rise further, so the barrier is a lower bound for it. The top is no stationary point: DFT relaxed it with its reacting coordinates held where PET-MAD's path was highest, and with springs on any other bond within the adsorbate that was about to part.", "top_above_the_reactants_eV": {"rev-vdW-DF2": 0.07, "r²SCAN+rVV10": 0.16, "optB88-vdW": 0.0, "RPBE": -0.07, "range": "0.23 eV, of values near zero (0.16 eV without RPBE)"}, "reaction_energy_eV": {"rev-vdW-DF2": 0.04, "r²SCAN+rVV10": 0.13, "optB88-vdW": -0.01, "RPBE": -0.21, "range": "0.34 eV, of values near zero (0.14 eV without RPBE)", "signs": "differ, but only by RPBE's"}, "rates": {"about": "By transition-state theory, at kT/h over the highest in free energy of the top and the two sides, with no tunnelling, diffusion or count of equivalent paths. Where two fragments meet, a constant is per site, and is to be multiplied by both coverages. The adsorbate's atoms vibrate harmonically on a rigid slab, with imaginary modes and those under 50 cm⁻¹ raised to that, which understates the entropy of what is loosely bound.", "°C": [200, 300, 400], "forward": {"rev-vdW-DF2_zero_point_change_to_the_top_eV": -0.01, "rev-vdW-DF2_prefactor_over_the_top_at_300_°C_per_s": "1.2e+13", "log10_rate_constant_per_s": {"rev-vdW-DF2": [12.4, 12.5, 12.6], "r²SCAN+rVV10": [11.4, 11.7, 11.9], "optB88-vdW": [13.0, 13.1, 13.1], "RPBE": [13.0, 13.1, 13.1], "range": [1.6, 1.4, 1.2], "range_without_RPBE": [1.6, 1.4, 1.2]}}, "backward": {"rev-vdW-DF2_zero_point_change_to_the_top_eV": 0.0, "rev-vdW-DF2_prefactor_over_the_top_at_300_°C_per_s": "1.3e+12", "log10_rate_constant_per_s": {"rev-vdW-DF2": [11.9, 11.9, 12.0], "r²SCAN+rVV10": [11.9, 11.9, 11.9], "optB88-vdW": [11.9, 12.0, 12.1], "RPBE": [9.7, 10.2, 10.6], "range": [2.2, 1.8, 1.5], "range_without_RPBE": [0.0, 0.1, 0.2]}}}, "in_rev-vdW-DF2": {"apart": {"IrCl(CO)3*": "Ir to 3 Ir; C to 1 Ir (×2); Cl to 1 Ir", "Zn(C2H5)*": "Zn to 3 Ir", "Ir(CO)3*": "Ir to 3 Ir; C to 1 Ir", "Zn(C2H5)Cl*": "Zn to 3 Ir; Cl to 1 Ir"}, "along_the_path": {"before": {"eV_against_the_top_on_the_structures_mesh": -0.04, "parting_Ir1–Cl8_Å": 2.69, "forming_Cl8–Zn9_Å": 3.33, "bonded": "Ir to 3 Ir; C to 1 Ir; Cl to 1 Ir; Zn to 3 Ir"}, "top": {"eV_against_the_top_on_the_structures_mesh": 0.0, "parting_Ir1–Cl8_Å": 3.29, "forming_Cl8–Zn9_Å": 2.78, "bonded": "Ir to 3 Ir; C to 1 Ir; Cl to 1 Ir; Zn to 3 Ir"}}, "at_the_top": {"bonds_to_the_slab_Å": {"Ir1–Ir(s)": [2.65, 2.65, 2.83], "C4–Ir(s)": [2.0], "Cl8–Ir(s)": [2.39], "Zn9–Ir(s)": [2.67, 2.69, 2.72]}, "own_bonds_Å": {"Ir1–C2": 1.89, "C2–O3": 1.15, "Ir1–C4": 2.05, "C4–O5": 1.18, "Ir1–C6": 1.9, "C6–O7": 1.15, "Zn9–C10": 1.98, "C10–C13": 1.52}, "bader_charge_e": 0.07, "bader_charges_e": {"Ir1": 0.49, "C2": 0.98, "O3": -1.08, "C4": 0.85, "O5": -1.08, "C6": 0.99, "O7": -1.08, "Cl8": -0.43, "Zn9": 0.64, "C10": -0.24, "C13": 0.04}, "work_function_eV": {"clean": 5.75, "with_it": 5.65}, "d_band_centre_of_the_bonded_atoms_when_clean_eV": -2.13, "largest_move_of_a_slab_atom_Å": 0.18, "wavenumbers_cm-1": "29 36 40 40 43 46 54 60 62 63 67 75 80 86 135 137 219 227 240 245 389 401 403 424 459 472 482 484 492 540 611 886 918 987 1093 1203 1358 1400 1433 1436 1805 1998 2035 2913 2951 2967 2982 3009", "structure_Å": "Ir1 0.00 0.00 2.24; C2 0.90 1.12 3.48; O3 1.50 1.77 4.22; C4 -1.77 1.04 2.16; O5 -2.46 1.46 3.02; C6 -0.56 -1.33 3.47; O7 -0.86 -2.17 4.20; Cl8 2.82 -1.68 2.45; Zn9 5.23 -3.04 2.17; C10 6.02 -3.09 3.98; H11 5.46 -2.34 4.55; H12 5.77 -4.09 4.38; C13 7.52 -2.82 3.97; H14 7.76 -1.84 3.54; H15 7.92 -2.84 4.99; H16 8.07 -3.58 3.39; Ir(s) -0.27 -1.46 0.04; Ir(s) -1.66 0.96 0.16; Ir(s) 1.13 0.97 0.04; Ir(s) 2.50 -1.44 0.09; Ir(s) 3.85 -3.83 0.00; Ir(s) 6.60 -3.81 0.01; Ir(s) 5.24 -1.40 -0.01"}}, "notes": ["Whatever has over nine atoms other than H is in a wider cell than the rest. Each energy is taken against its own cell's clean slab.", "In RPBE the top lies below the reactants or the products, so the barrier is only the rise to the higher of those."], "run_times": ["a search for a fragment's poses with the learned potential PET-MAD (158 atoms): 2,455 s on 16 vCPUs (AMD EPYC).", "a search for a step's saddles with the learned potential PET-MAD (166 atoms): 7,809 s on 16 vCPUs (AMD EPYC).", "rev-vdW-DF2 search for a saddle and its ends in our DFT code, with the learned potential PET-MAD choosing the steps (166 atoms): 7,600 s on 16 vCPUs (Intel Xeon).", "rev-vdW-DF2 relaxation of a slab in our DFT code (150 atoms): 177 s on 16 vCPUs (AMD EPYC).", "a run of our DFT code that needed more memory, 2 runs (150 to 166 atoms): 260 to 403 s each on 16 vCPUs (AMD EPYC, Intel Xeon).", "rev-vdW-DF2 single point on a slab in our DFT code, with a search for lower electronic states, 2 runs (150 to 166 atoms): 962 to 2,525 s each on 32 vCPUs (AMD EPYC, Intel Xeon).", "r²SCAN+rVV10 single point on a slab in our DFT code, with a search for lower electronic states, 2 runs (150 to 166 atoms): 475 to 734 s each on 16 vCPUs (AMD EPYC).", "optB88-vdW single point on a slab in our DFT code, with a search for lower electronic states, 2 runs (150 to 166 atoms): 189 to 358 s each on 16 vCPUs (AMD EPYC, Intel Xeon).", "RPBE single point on a slab in our DFT code, with a search for lower electronic states, 2 runs (150 to 166 atoms): 123 to 241 s each on 16 vCPUs (AMD EPYC).", "rev-vdW-DF2 single point on a slab in our DFT code, with a search for lower electronic states (150 atoms): 111 s on 16 vCPUs (AMD EPYC).", "searches for saddles and their ends with a learned potential, and not DFT (166 atoms): 29 s on one shared H100.", "rev-vdW-DF2 force constants of an adsorbate by finite differences in our DFT code, 3 runs (166 atoms): 1,794 to 2,896 s each on 16 vCPUs (AMD EPYC, Intel Xeon)."]}